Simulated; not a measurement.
{"formula": "FeRh8Pt2", "space_group": "C2/m", "property": "magnetic moments under pressure", "method": {"name": "r²SCAN, from cells of slightly less and more volume with the shape and atoms relaxed, at 0 K", "program": "dft", "known_error": "In our tests of r²SCAN on three strongly magnetic metals, the net moment's fall with pressure was within 12% of the measured one in two of them, but three times too small in YFe₂, and in 29 crystals whose d ln m/d ln V was 1 or more, another meta-GGA found no magnetic order in half, and typically differed by a factor of two in the rest."}, "notes": ["The values leave out spin–orbit coupling.", "The remaining notes are on the crystal's structure and ground state.", "r²SCAN puts the magnetic metals Cr, Fe and Co too low in energy beside many of their compounds, so one that has been made can seem unstable, most of all where that element is among its competing phases.", "r²SCAN can give a metal moments that are too large, or that the real one lacks, and can choose the wrong order."], "values": {"log_moment_slope_with_log_volume": 1.05, "hydrostatic_bulk_modulus_GPa": 265}, "structure": {"cell": {"a": 13.757, "b": 3.824, "c": 6.033, "beta": 105.25}, "sites": [["Fe", "2a", 0, 0, 0], ["Rh", "4i", 0.0881, 0, 0.4488], ["Rh", "4i", 0.1789, 0, 0.9107], ["Rh", "4i", 0.3666, 0, 0.8235], ["Rh", "4i", 0.4569, 0, 0.2693], ["Pt", "4i", 0.2746, 0, 0.3614]], "relaxed_in": "r²SCAN", "starting_structure": "a calculated one from the Alexandria database"}, "ground_state": {"method": "r²SCAN", "program": "dft", "energy_above_hull_meV_per_atom": 40, "magnetic_order": "antiferromagnetic"}, "notes_on_the_results": {"notes": ["With 2% less and more volume (steps of 0.02 in ln V), and the shape and atoms relaxed, in the same magnetic order, the pressure changes by +5.57 and −5.03 GPa, which is a bulk modulus of 265 GPa. Each 1% of volume changes a by 0.34%, b by 0.33% and c by 0.33%, and the angles too.", "The integral of the spin density's size, which is 0.46 μB per atom, changes by −2.04% when squeezed and by +2.14% when stretched, so d ln m/d ln V is 1.05."]}, "run_times": {"this_property": ["r²SCAN relaxation in a fixed cell, 9 runs (22 atoms, 300 k-points, spin-polarised): from 87 s (2 steps) to 2.5 min (3 steps) on 16 vCPUs (Intel Xeon), summing to 18 min."]}}